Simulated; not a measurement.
{"material": "amorphous Si₀.₆Ti₀.₄O₁.₇₁N₀.₁₉ on 4H-SiC", "family": "amorphous insulators on GaN and silicon carbide", "design": {"channel": "4H-SiC", "host": "Si", "guest": "Ti", "share": 0.4, "nitrogen": 0.1}, "what": "band alignment of amorphous Si₀.₆Ti₀.₄O₁.₇₁N₀.₁₉ on 4H-SiC(0001)", "method": "The line-up is the mean of 10 stacks in r²SCAN, and the insulator's edges are the median of 6 vibrating cells in dielectric-dependent PBE0. All were quenched with the learned potential PET-MAD. The channel's edges are HSE06's, with spin–orbit coupling. The code is our DFT code, but for the channel's lattice and spin–orbit shift and the permittivity, which are VASP's. The interfaces are abrupt, with no interlayer. A stack has a gap if r²SCAN gives it over 0.3 eV at its one k-point. The others are averaged in, and the barriers are unsound if they are the majority. The optical permittivity is from r²SCAN in VASP.", "check_against_measurements": {"summary": "Barriers for holes were compared with 18 photoemission values from three groups, mostly of simple oxides on GaN. A change of insulator within one group's values was 0.63 eV off, against 1.03 eV for predicting no change, but among the metal oxides alone it was hardly better than predicting no change. Barriers for electrons failed the same check (1.6 eV off, no better than no change), and oxynitrides, the interface's own dipole and the other properties are unchecked.", "properties": {"barrier for holes": {"bar": "missed, with an error in a change of 0.63 eV, where 0.5 was allowed and predicting no change gives 1.03", "least_change_taken_as_resolved": "0.65 eV"}}, "failed": {"barrier for electrons": "an error in a change of 1.63 eV, against a bar of 0.50 and 1.60 for predicting no change"}}, "known_limit": "Against 12 measured cases on GaN and SiC, ten of this method's conduction edges were within about 0.8 eV, as often high as low. MgO's was about 3 eV too low, and that of an oxide of Al and Ti 1.5 eV too high. So a change in the barrier for electrons between insulators was no better than predicting none.", "caveats": ["By our own rule, a cell is partly crystallised if its cations' strongest Bragg peak is over half a perfect crystal's. Glassy ones have 0.15 to 0.4 of it, and some lie between.", "The hybrid's gaps of these glasses can miss those of real films by about 2 eV either way. Silica's is 9.9 eV against a measured 8.9 (Afanas'ev and Stesmans, 2000), and MgO's barriers on GaN are 2.3 eV for holes and 0.1 for electrons, against a measured 1.2 and 2.8 (Supardan and colleagues, 2019)."], "against_photoemission": "This very pair wasn't compared. In the check's SiO₂ on 4H-SiC, the insulator's conduction edge over the channel's valence edge is 0.13 eV above one group's measured value, and the barrier for holes is 0.88 eV above one group's measured value. Nitrogen moves the valence edge, and this design may miss by another amount.", "percent_of_stacks_with_a_gap": 90.0, "channel_gap_ev": 3.137, "values": {"electron_barrier_ev": 0.751, "hole_barrier_ev": 2.12, "insulator_gap_ev": 6.007, "density_g_cm3": 2.499, "optical_permittivity": 2.99}, "standard_errors_of_sampling": {"electron_barrier_ev": 0.176, "hole_barrier_ev": 0.157, "insulator_gap_ev": 0.154, "density_g_cm3": 0.036, "optical_permittivity": 0.038}, "partly_crystallised_but_counted_with_the_rest": {"stacks": "0 of 10", "cells_of_the_glass": "0 of 6"}, "definitions": "The barrier for holes is the channel's valence edge less the insulator's, and that for electrons is the insulator's conduction edge less the channel's. By our own rule, the glass's valence edge passes over one filled level for every 20 anions, which in oxides usually puts it 0.2 to 0.7 eV under the highest, and with nitrogen can put it further. Its conduction edge passes over up to as many empty levels that are spread over fewer than ten atoms.", "run_times": ["r²SCAN and HSE06 on the channel's crystal in our DFT code (8 atoms): 8 s on 16 vCPUs (Intel Xeon).", "melt, quench and vibrations of the glass with PET-MAD, 6 runs (116 atoms): 1,697 to 2,317 s each on 4 vCPUs (AMD EPYC, Intel Xeon).", "r²SCAN relaxation of the glass in our DFT code, 6 runs (116 atoms): 208 to 825 s each on 16 vCPUs (AMD EPYC, Intel Xeon).", "levels of the glass in our DFT code, once with HSE06 and twice with dielectric-dependent PBE0, 6 runs (116 atoms): 332 to 835 s each on 16 vCPUs (AMD EPYC, Intel Xeon).", "melt and quench of the insulator on the channel with PET-MAD, 10 runs (281 atoms): 696 to 1,962 s each on 16 vCPUs (AMD EPYC, Intel Xeon).", "r²SCAN relaxation of the stack in our DFT code, 10 runs (377 atoms): 299 to 570 s each on 16 vCPUs (Intel Xeon)."]}